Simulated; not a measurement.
{"formula": "NiTi2S4", "space_group": "Cm", "property": "band gap", "method": {"name": "HSE06, without phonons or spin–orbit coupling, but for the values that name the coupling", "program": "dft", "known_error": "In our tests on eight compounds of Cr, Fe, Co or Ni without moments, HSE06's gap was always wider than the measured one, by 0.5 to 2.3 eV, about as much as it lay above plain r²SCAN's."}, "notes": ["The change that spin–orbit coupling makes to the gap is from HSE06 made self-consistent with it.", "Coordinates of k are in the reciprocal axes of the conventional cell."], "caution": "The crystal's structure or ground state is in some doubt; see the notes after the results.", "values": {"band_gap_eV": 0.25, "gap_type": "indirect", "valence_top_at": "Γ", "conduction_bottom_at": "zone-boundary point k = (0.5, 0.5, −0.5)", "least_direct_gap_eV": 0.35, "least_direct_gap_at": "Γ", "band_gap_with_spin_orbit_eV": 0.25, "least_direct_gap_with_spin_orbit_eV": 0.35}, "structure": {"cell": {"a": 12.891, "b": 3.496, "c": 5.985, "beta": 117.44}, "sites": [["Ni", "2a", 0, 0, 0], ["Ti", "2a", 0.1856, 0, 0.5095], ["Ti", "2a", 0.6737, 0, 0.0141], ["S", "2a", 0.0582, 0, 0.714], ["S", "2a", 0.3009, 0, 0.2953], ["S", "2a", 0.5552, 0, 0.2345], ["S", "2a", 0.805, 0, 0.8035]], "relaxed_in": "r²SCAN", "starting_structure": "a guess, made by putting other elements into another crystal's structure, and relaxing or resizing it with learned potentials"}, "ground_state": {"method": "r²SCAN", "program": "dft", "energy_above_hull_meV_per_atom": 0, "band_gap_eV": 0.0, "magnetic_order": "none"}, "notes_on_the_results": {"notes": ["The remaining notes are on the crystal's structure and ground state.", "The ground state's bands, in r²SCAN, touch or overlap only slightly, and that functional can close a real gap."]}, "run_times": {"this_property": ["HSE06 single point with band energies, 3 runs (7 atoms, 135 k-points): from 19 s (bands at 5 k-points) to 26 s (bands at 7 k-points) on 16 vCPUs (AMD EPYC), summing to 64 s.", "HSE06 single point (7 atoms, 135 k-points): 16 s on 16 vCPUs (AMD EPYC).", "r²SCAN+SOC single point with band energies (7 atoms, 240 k-points, with a search for the band edges over many further k-points): 16 s on 16 vCPUs (AMD EPYC).", "HSE06+SOC single point with band energies, 2 runs (7 atoms, 135 k-points): 2.4 min (bands at 3 k-points) and 3.0 min (bands at 5 k-points) on 16 vCPUs (AMD EPYC).", "Together these used 1.9 vCPU-hours."]}}